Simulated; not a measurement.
{"formula": "Ge4Te3Se", "space_group": "R3m", "property": "point defect", "of": {"defect": "F on Se's site"}, "method": {"name": "DD-RSH-CAM supercell at one k-point, with the atoms held where r²SCAN+rVV10 left them after a search in PBEsol, and corrected for its size", "program": "VASP 6.6.1, with our DFT code for the band gap and the permittivities, and pydefect 0.10.1 for the correction", "known_error": "Seventeen donors' levels were 0.19 eV from measured ones on average, but the six deeper than 0.1 eV were 0.4 off and the worst 1.7."}, "notes": ["Those differ slightly, which adds to the error of any difference between the runs, and can by itself fail a check.", "Only the nearest neighbours are listed, so longer bonds may be left out.", "The remaining notes are on the crystal's structure and ground state.", "The ground state's two gaps alone don't show whether spin–orbit coupling has inverted the bands."], "caution": "Some of these results are doubtful; see the notes after them.", "structure": {"cell": {"a": 8.236, "c": 10.785}, "sites": [["Ge", "3a", 0, 0, 0], ["Ge", "9b", 0.1575, 0.8425, 0.3335], ["Te", "9b", 0.1664, 0.8336, 0.802], ["Se", "3a", 0, 0, 0.4559]], "relaxed_in": "r²SCAN+rVV10", "starting_structure": "an ordered model of a disordered alloy, made by putting other elements into a structure from the Materials Project or the Crystallography Open Database and relaxing it with the learned potential PET-OMat"}, "values": {"host_band_gap_eV": 0.35, "stable_charges": null, "transition_levels": [{"charges": "0/-3", "above_valence_band_eV": null, "below_conduction_band_eV": null}]}, "ground_state": {"method": "r²SCAN+rVV10", "program": "our DFT code", "energy_above_hull_meV_per_atom": 47, "magnetic_order": "none"}, "notes_on_the_results": {"notes": ["Charges from +1 to −3 were calculated, in a supercell of 48 atoms whose images lie 10.2 Å apart. There, at one mean-value k-point, away from Γ, VASP relaxed 20 defect structures with PBEsol, and then, with r²SCAN+rVV10, the best at each charge that the defect held. A relaxation stops, often at its first step in the second functional, once it is predicted to gain under 4 meV more in the first or 8 meV in the second, and that gain is counted. One that runs out of steps may have up to 50 meV left. The size correction (after Kumagai and Oba) uses a static permittivity of 38 to 106 by axis, from our DFT code's perturbation theory with r²SCAN. That functional gives this crystal a direct gap of only 0.35 eV, so the permittivity is a rough one, from a coarse k-mesh that avoids the points of high symmetry.", "VASP then ran DD-RSH-CAM on five of the defect's structures and on the perfect cell, with the atoms held. Those are the states that were stable in r²SCAN or might become so, and the hybrid hasn't tested any other charge. The valence-band top is the perfect cell's highest level, moved by r²SCAN's step from its k-point to the true top, and the gap of 0.3 eV is DD-RSH-CAM's by our DFT code. These values leave out spin–orbit coupling, which narrows the ground state's gap by 0.06 eV. DD-RSH-CAM's share of exact exchange falls from 100% at short range to 3% at long range, which is the inverse of the crystal's electronic permittivity, and is half way between at 0.4 Å.", "The study in r²SCAN has these doubts. The closed shell at a charge of −1 came out unstable beside a stable open one, from whose structure it wasn't started. So a lower form or spin of it may have been missed, and its energy and levels aren't settled. That charge may be the lowest in mid-gap, so the energy there isn't settled. The charge +1 would be stable if its energy weren't taken to move with the valence-band top from r²SCAN to HSE06. In our runs HSE06 gave about two thirds of such defects a positive charge, so any level near that band may be wrong, and +1 may be stable. The hybrid ran only on its structures, so a level beside a charge of −1 isn't settled here either.", "A carrier is widely spread in the hybrid. In so small a cell its exchange with itself and the size correction then make its level too deep, so that isn't settled. In our tests such acceptors came out 0.15 to 0.35 eV deeper than measured.", "A charge of +1 isn't counted, since its last carriers are probably the band's own, which only so small a cell holds near the defect.", "As the Fermi level rises through the gap, the defect's charge seems to go from +1 to 0, then −3. (+1/0) isn't settled, and came out 0.02 eV above the valence-band top and 0.33 eV below the conduction-band bottom. (0/−3) isn't settled, and came out 0.14 eV above the valence-band top and 0.21 eV below the conduction-band bottom. It takes more than one electron at once (negative U), and there the charge −1 lies 0.14 eV higher and −2 lies 0.10 eV higher.", "Counting from the valence-band top, the study from r²SCAN+rVV10's energies, in HSE06's gap of 0.5 eV, has (0/−3) at 0.11 eV. That puts (0/−3) 0.38 eV below HSE06's conduction-band bottom. Not all of that study's levels are settled.", "At a charge of +1, it has 1 Ge at 1.84 Å, where Se had 3 Ge at 2.61 Å, and lies 1.4 Å off the site, and 2 Ge atoms have moved 2.2 to 2.4 Å off their sites. At a charge of 0, with one unpaired electron and 32% of the atoms' spin on four Te and one Ge, it has 1 Ge at 1.85 Å, where Se had 3 Ge at 2.61 Å, and lies 1.4 Å off the site, and 2 Ge atoms have moved 2.2 to 2.5 Å off their sites. At a charge of −3, it has 2 Ge at 1.94 to 2.13 Å, where Se had 3 Ge at 2.61 Å, and lies 1.5 Å off the site, and one Ge atom has moved 2.1 Å towards the defect's site.", "At a charge of +1 and 0 a carrier has a wide orbital, which in so small a cell gains up to 0.06 eV too much by exchange with itself, so it may be bound that much less.", "At a charge of −3 at least one starting structure didn't settle, or rearranged the whole cell, and is left out. That near the conduction-band bottom, and at so high a charge, (0/−3) may not lie in the gap at all, given the error of the correction for the cell's size.", "The remaining notes are on the crystal's structure and ground state.", "In r²SCAN+rVV10, a gap as narrow as this crystal's is often half the real one, or less."]}, "run_times": {"this_property": ["Our DFT code, r²SCAN DFPT permittivity and Born charges with their ground state (8 atoms, 196 k-points, 2,000-point k-mesh for the density and further k-points of its own for the field's response): 3.4 min on 16 vCPUs (AMD EPYC).", "Our DFT code, RPA@r²SCAN dielectric matrix at one q-point with its ground state (8 atoms, 4 k-points, 881 empty bands, 150 eV screening cutoff): 13 s on 16 vCPUs (Intel Xeon).", "Our DFT code, DD-RSH-CAM single point (8 atoms, 80 k-points): 55 s on 16 vCPUs (AMD EPYC).", "Our DFT code, DD-RSH-CAM's screened stand-in single point with band energies (8 atoms, 80 k-points, bands at 4 k-points): 70 s on 16 vCPUs (AMD EPYC).", "Our DFT code, r²SCAN single point, 2 runs (8 atoms): 6 s (54 k-points) and 7 s (196 k-points) on 4 vCPUs (AMD EPYC).", "Our DFT code, r²SCAN single point with band energies, 4 runs (8 atoms, 108 k-points): from 9 s (bands at 28 k-points) to 20 s (bands at 101 k-points) on 4 vCPUs (AMD EPYC), summing to 49 s.", "Our DFT code, HSE06 single point with band energies (8 atoms, 80 k-points, bands at 3 k-points): 69 s on 16 vCPUs (AMD EPYC).", "Our DFT code, r²SCAN DFPT permittivity and Born charges with their ground state (8 atoms, 50 k-points): 2.4 min on 4 vCPUs (AMD EPYC).", "Our DFT code, r²SCAN DFPT Γ-point phonons with their ground state (8 atoms, 50 k-points): 22 s on 16 vCPUs (AMD EPYC).", "pydefect, finite-size charge corrections, 25 runs: 2 to 3 s each on 4 vCPUs, summing to 58 s.", "Its runs, timed or not, include those on the perfect crystal, and the semilocal search for the defect's structures."]}}